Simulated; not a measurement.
{"formula": "Sr2As6O11", "space_group": "P1", "property": "piezoelectric response", "method": {"name": "r²SCAN, from the Berry phases and stresses of strained cells, the Born charges and the vibrations at Γ, at 0 K", "program": "dft", "known_error": "In our tests of r²SCAN on three crystals like wurtzite, d₃₃ was 2 to 20% from the measured one, and a soft crystal's coefficients, or those whose electrons' and atoms' parts largely cancel, can be much further off."}, "notes": ["The coefficients are the independent ones of one domain, in Voigt's notation, with x along a and y in the plane of a and b. e is for a held strain, and d for a free crystal. Both change sign in the inverted crystal.", "The remaining notes are on the crystal's structure and ground state.", "The gap in r²SCAN is typically 20 to 30% too narrow, by our tests."], "caution": "Some of these results are doubtful; see the notes after them.", "values": {"largest_longitudinal_e_C_per_m2": 0.42, "largest_longitudinal_d_pC_per_N": 11.7, "largest_shear_d_pC_per_N": 18.7, "size_of_hydrostatic_d_pC_per_N": null, "largest_longitudinal_g_mV_m_per_N": 114, "largest_thickness_coupling_k2_percent": null, "largest_shear_thickness_coupling_k2_percent": null, "largest_clamped_film_e31f_C_per_m2": 0.66, "largest_harvesting_figure_GPa": null, "e_C_per_m2": {"e11": -0.2, "e12": -0.11, "e13": -0.21, "e14": -0.04, "e15": -0.01, "e16": 0.12, "e21": 0.03, "e22": -0.22, "e23": -0.01, "e24": -0.09, "e25": -0.1, "e26": 0.37, "e31": 0.01, "e32": -0.33, "e33": -0.01, "e34": -0.03, "e35": 0.0, "e36": 0.12}, "d_pC_per_N": null}, "structure": {"cell": {"a": 5.206, "b": 6.895, "c": 8.998, "alpha": 70.06, "beta": 84.93, "gamma": 82.23}, "sites": [["Sr", "1a", 0, 0, 0], ["Sr", "1a", 0.4536, 0.6241, 0.8458], ["As", "1a", 0.0386, 0.9151, 0.5452], ["As", "1a", 0.4752, 0.7053, 0.3458], ["As", "1a", 0.4963, 0.1886, 0.2569], ["As", "1a", 0.5069, 0.1588, 0.7162], ["As", "1a", 0.9704, 0.4447, 0.1708], ["As", "1a", 0.979, 0.4305, 0.6253], ["O", "1a", 0.0127, 0.6357, 0.9973], ["O", "1a", 0.1131, 0.9737, 0.7042], ["O", "1a", 0.2036, 0.7481, 0.2474], ["O", "1a", 0.2275, 0.2472, 0.1308], ["O", "1a", 0.233, 0.3357, 0.7656], ["O", "1a", 0.3563, 0.773, 0.5235], ["O", "1a", 0.5166, 0.9645, 0.893], ["O", "1a", 0.6258, 0.9482, 0.2361], ["O", "1a", 0.7089, 0.3353, 0.1018], ["O", "1a", 0.7331, 0.3168, 0.7689], ["O", "1a", 0.8899, 0.6741, 0.6577]], "relaxed_in": "r²SCAN", "starting_structure": "a guess, made by putting other elements into another crystal's structure, and relaxing or resizing it with learned potentials"}, "ground_state": {"method": "r²SCAN", "program": "dft", "energy_above_hull_meV_per_atom": 5, "magnetic_order": "none"}, "notes_on_the_results": {"notes": ["Elastic constants, with the atoms free and no field: C₁₁ = 104, C₁₂ = 30.3, C₁₃ = 24.9, C₂₂ = 61.6, C₂₃ = 16.5, C₃₃ = 47.2, C₄₄ = 14.3, C₅₅ = 16.3 and C₆₆ = 31.2 GPa, among others.", "The longitudinal e is largest in size along (x, y, z) = (−0.26, 0.90, 0.34), at −0.42 C/m². Of that, −0.09 comes from the electrons with the atoms held, and −0.33 from the atoms' shifts, to which the vibration at 112 cm⁻¹ (38% As, 35% Sr and 27% O, by kinetic energy) gives −0.22.", "The coupling k² of a plate's longitudinal thickness vibration is too unsure to count as a result, since a strain or a vibration is so soft that a small error in its stiffness would change it by more than a quarter. A shear thickness vibration's k² is too unsure to count as a result, since a small error in the forces would change it by more than a quarter.", "In a film that its substrate holds in the plane, the transverse coefficient e₃₁,f, which is the charge on its faces for a stretch in the plane, is up to 0.66 C/m² in size, with the film's normal along (x, y, z) = (0.62, 0.74, 0.26). With that normal, e₃₁,f is −0.66 C/m² for a stretch along (x, y, z) = (0.76, −0.65, 0.03), against −0.09 for one across that. Of the −0.66, +0.07 comes from the electrons with the atoms held, and −0.73 from the atoms' shifts. Its square over the permittivity is too unsure to count as a result, since a small error in the forces would change that by more than a quarter.", "The strain coefficients d are too unsure to count one by one, since together they would change by more than a quarter with C₁₁, C₂₂, … C₆₆ each 1 GPa stiffer and the vibrations stiffer by their likely error. Most of that change comes from the vibrations, the lowest of which is at 51 cm⁻¹. The largest longitudinal d is less sensitive, and is 11.7 pC/N in size, with the field along (x, y, z) = (−0.19, 0.93, 0.30). A plate's largest voltage coefficient g is less sensitive, and is 114 mV m/N in size, with the field along (x, y, z) = (−0.27, 0.92, 0.29). The largest shear coefficient is less sensitive, and is 18.7 pC/N in size, with the field along (x, y, z) = (0.34, 0.93, 0.11). The hydrostatic coefficient is too unsure to count as a result, since a small error in the forces would change it by more than a quarter.", "Those oversensitive figures came out as follows: the longitudinal k² 4.0%, the shear k² 7.2%, e₃₁,f²/ε 3.7 GPa and the hydrostatic coefficient 10.1 pC/N."]}, "run_times": {"this_property": ["r²SCAN DFPT Γ-point phonons, permittivity and Born charges with their ground state (19 atoms, 36 k-points, further k-points of its own for the field's response): 56 s on 16 vCPUs (AMD EPYC).", "r²SCAN single point with Berry-phase polarisation, 13 runs (19 atoms, 60 k-points): 8 to 14 s each on 16 vCPUs, summing to 2.3 min.", "Together these used 51 vCPU-minutes."]}}